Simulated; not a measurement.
{"formula": "Ca3Pd2Al3", "space_group": "Pnma", "property": "relaxed structure and formation energy", "method": {"name": "r²SCAN", "program": "dft", "known_error": "On alloys and other crystals with few anions or none in our tests, it missed measured formation enthalpies by 0.05 eV per atom and volumes by 1.5% on average. Its competing phases and elements may have used any of our builds. Put on one zero, their energies agreed within 0.13 meV per atom in nine of ten, but about one magnetic run in fifty ended in another state."}, "notes": ["A learned potential took the relaxation's first steps, and DFT finished it. No distortion of lower symmetry was looked for, except any that an order of spins or orbitals brings, so the crystal may be unstable against one.", "The hull is built from a list of measured and predicted phases of these elements, in the same method. Most of those were relaxed by a learned potential and then loosely by DFT, which in a few left the potential's cell as it was.", "In our tests the cohesive energies of 22 transition metals missed by 0.4 eV per atom on average, and a compound carries its elements' errors in proportion.", "The states at the Fermi level are averaged over about 0.1 eV.", "A label such as Ca1 counts that element's sites, in the structure's order.", "The formation energy is relative to fcc Ca, fcc Pd (ferromagnetic in r²SCAN, unlike the real metal; the moments lower that metal by about 10 meV per Pd atom) and fcc Al.", "Our list of phases has no other structure of this formula, so none was compared."], "values": {"formation_energy_eV_per_atom": -0.603, "energy_above_hull_meV_per_atom": 52, "cohesive_energy_eV_per_atom": 3.76, "band_gap_eV": 0.0, "states_at_fermi_level_per_eV_per_atom": 0.48, "unenhanced_sommerfeld_coefficient_mJ_per_K2_per_mol_of_atoms": 1.12, "density_g_per_cm3": 3.79, "volume_Å3_per_atom": 22.66, "magnetic_order": "none", "dimensions_of_bonding": 3, "is_polar": false, "nearest_neighbours_Å": {"Pd–Al": 2.53, "Ca–Al": 3.04, "Ca–Pd": 3.07}, "neighbours": {"Ca1": "5 Al at 3.04 to 3.31 Å, 4 Pd (2 at 3.17 and 2 at 3.35 Å) and 6 Ca (2 at 3.78, 2 at 3.83 and 2 at 3.86 Å)", "Ca2": "3 Pd (1 at 3.07, 1 at 3.18 and 1 at 3.24 Å), 7 Al at 3.18 to 3.40 Å and 4 Ca at 3.66 to 3.86 Å [1 more Pd at 3.67 Å]", "Pd": "4 Al (1 at 2.53, 2 at 2.54 and 1 at 2.61 Å) and 5 Ca at 3.07 to 3.35 Å", "Al1": "2 Pd at 2.61 Å (121° apart) and 7 Ca at 3.04 to 3.31 Å", "Al2": "3 Pd (1 at 2.53 and 2 at 2.54 Å), 3 Al (1 at 3.21 and 2 at 3.41 Å) and 6 Ca at 3.24 to 3.40 Å"}, "shortest_distances_of_other_pairs_Å": {"Pd–Pd": 3.92}, "lowest_mixture_of_other_formulas": [{"formula": "Ca2PdAl3", "space_group": "P6_3/mmc", "share_of_atoms": 0.5, "formation_energy_eV_per_atom": -0.598, "structure_is_from": "Alexandria"}, {"formula": "Ca3Pd2Al2", "space_group": "Pbcm", "share_of_atoms": 0.292, "formation_energy_eV_per_atom": -0.658, "structure_is_by_analogy": true}, {"formula": "Ca2Pd2Al", "space_group": "C2/c", "share_of_atoms": 0.208, "formation_energy_eV_per_atom": -0.787, "structure_is_from": "the Materials Project"}], "energy_above_that_mixture_meV_per_atom": 52}, "structure": {"cell": {"a": 8.014, "b": 15.323, "c": 5.904}, "sites": [["Ca", "4c", 0.1868, 0.25, 0.1156], ["Ca", "8d", 0.0369, 0.1096, 0.6124], ["Pd", "8d", 0.1203, 0.6017, 0.8818], ["Al", "4c", 0.3405, 0.25, 0.5944], ["Al", "8d", 0.1701, 0.0367, 0.1074]], "relaxed_in": "r²SCAN", "before_relaxation": {"source": "a calculated one from the Alexandria database", "space_group": "Pnma", "cell": {"a": 8.003, "b": 15.486, "c": 5.896}, "sites": [["Ca", "4c", 0.185, 0.25, 0.1164], ["Ca", "8d", 0.0361, 0.1097, 0.6118], ["Pd", "8d", 0.1196, 0.6033, 0.8825], ["Al", "4c", 0.3386, 0.25, 0.5984], ["Al", "8d", 0.1718, 0.0362, 0.1053]]}}, "notes_on_the_results": {"notes": ["No moments survive from a start with parallel spins."]}, "run_times": {"relaxation_and_ground_state": ["The learned potential PET-MAD, first guess at the structure, which DFT may not use (32 atoms): 15 s on 4 vCPUs (Intel Xeon).", "r²SCAN single point (32 atoms, 12 k-points, spin-polarised): 83 s on 4 vCPUs (Intel Xeon).", "r²SCAN single point, 3 runs (32 atoms): from 16 s (48 k-points, light settings) to 46 s (120 k-points) on 16 vCPUs (Intel Xeon), summing to 97 s.", "r²SCAN relaxation (32 atoms, 60 k-points, 5 steps): 51 s on 16 vCPUs (Intel Xeon).", "r²SCAN single point with band energies (32 atoms, 60 k-points, bands at 84 k-points): 1.9 min on 16 vCPUs (Intel Xeon).", "Together these used 76 vCPU-minutes."]}}